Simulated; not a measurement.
{"formula": "CsDyCdSe3", "space_group": "Cmcm", "property": "electronic permittivity and Born charges", "method": {"name": "HSE06 perturbation theory, with the ions held, on the structure from r²SCAN+rVV10", "program": "our DFT code", "known_error": "In our tests of HSE06 on 19 crystals without moments, the electronic permittivity was typically 2% from the measured one, and at worst 35% too low, but no tested crystal had 4f in the core."}, "notes": ["The structure's stability wasn't tested in HSE06.", "The remaining notes are on the crystal's structure and ground state.", "Dy is calculated as trivalent, with its 4f electrons held in the core, so their moment and levels are left out. Its PAW file is pslibrary's, regenerated with an added f projector that was set by agreement with VASP.", "The gap in r²SCAN+rVV10 is usually too narrow, but the 4f levels that are left out, above all Pr's and Tb's, can really lie inside a wide gap, and make the real one narrower still."], "caution": "Some of these results are doubtful; see the notes after them.", "structure": {"cell": {"a": 4.239, "b": 15.825, "c": 11.058}, "sites": [["Cs", "4c", 0, 0.257, 0.25], ["Dy", "4a", 0, 0, 0], ["Cd", "4c", 0, 0.543, 0.25], ["Se", "4c", 0, 0.9407, 0.25], ["Se", "8f", 0, 0.3792, 0.5439]], "relaxed_in": "r²SCAN+rVV10", "starting_structure": "a measured one from the Crystallography Open Database"}, "values": {"electronic_permittivity": null, "refractive_index": null, "principal_refractive_indices": null, "birefringence": null, "reflectance_below_the_gap": null, "electronic_polarisability_Å3_per_formula_unit": null, "electronic_permittivity_tensor": null, "born_charges_e": null}, "ground_state": {"method": "r²SCAN+rVV10", "program": "our DFT code", "energy_above_hull_meV_per_atom": 0, "magnetic_order_without_4f_moments": "none"}, "notes_on_the_results": {"notes": ["The numbers that follow are only as calculated, and are too unsure to count as results. The response to a field didn't converge with the k-points of our usual mesh, and a run on a finer one gave no result.", "Electronic permittivity ε∞, with the ions held: 5.30 along a, 4.11 along b and 5.42 along c, with a mean of 4.94. Well below the gap and above the vibrations, the mean gives a refractive index of 2.224, and the birefringence is 0.299.", "Born charges in e, as means over directions: Cs +1.44 (principal values +1.12, +1.32 and +1.88), Dy +3.51 (principal values +1.79, +4.27 and +4.47), Cd +1.58 (principal values +0.91, +1.87 and +1.95), Se1 −2.23 (principal values −3.19, −2.23 and −1.27), Se2 −2.15 (principal values −2.62, −2.19 and −1.64)."]}, "run_times": {"this_property": ["Our DFT code, HSE06 single point (12 atoms, 20 k-points): 1.7 min on 16 vCPUs (AMD EPYC).", "Our DFT code, HSE06 DFPT permittivity and Born charges with their ground state (12 atoms, 20 k-points): 13 min on 32 vCPUs (AMD EPYC).", "Our DFT code, r²SCAN DFPT permittivity and Born charges with their ground state, 2 runs (12 atoms): 80 s (20 k-points) and 3.3 min (40 k-points, 80-point k-mesh for the field's response in a reduced basis) on 16 vCPUs.", "Our DFT code, HSE06 DFPT permittivity and Born charges with their ground state, unfinished (12 atoms, 81 k-points): 10 h on 32 vCPUs (AMD EPYC).", "Together these used 329 vCPU-hours."]}}